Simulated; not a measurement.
{"formula": "Y2Co2Cu", "space_group": "C2/c", "property": "magnetic ground state among collinear orders", "method": {"name": "r²SCAN", "program": "dft", "known_error": "On metals of V to Ni other than oxides and halides in our tests, it told rightly whether a magnet has a net moment or is an antiferromagnet in 82 of 96, made strong magnets' net moments 14% too large on average, and gave moments to 13 of 22 that have no magnetic order. Its competing phases and elements may have used any of our builds. Put on one zero, their energies agreed within 0.13 meV per atom in nine of ten, but about one magnetic run in fifty ended in another state."}, "notes": ["The moments are spins alone, and a site's is that within a sphere whose radius is about 0.4 of its atom's shortest bond.", "r²SCAN puts the magnetic metals Cr, Fe and Co too low in energy beside many of their compounds, so one that has been made can seem unstable, most of all where that element is among its competing phases.", "Plain r²SCAN's moments in the antiferromagnetic metals that we tested were about right where the measured ones are large, but 1 to 2 μB too high where those are about 2 μB or less. Plain r²SCAN also gives moments, small or large, to many metals that have no magnetic order."], "caution": "Some of these results are doubtful; see the notes after them.", "structure": {"cell": {"a": 8.512, "b": 5.419, "c": 8.036, "beta": 103.66}, "sites": [["Y", "8f", 0.1528, 0.1253, 0.1531], ["Co", "8f", 0.1316, 0.37, 0.503], ["Cu", "4e", 0, 0.6303, 0.25]], "relaxed_in": "r²SCAN", "starting_structure": "a calculated one from the Alexandria database"}, "values": {"magnetic_order": "antiferromagnetic", "kind_of_order_is_decided_in_this_method": true, "net_moment_μB_per_formula_unit": 0.0, "site_moments_μB": {"Y": [0.05, -0.05], "Co": [1.4, -1.4]}, "list_of_orders": [{"order": "the ground state's order (spins opposed in none of the Co–Co pairs at 2.38 Å, none at 2.69 Å and all at 4.15 Å)", "energy_meV_per_magnetic_atom": -8.0}, {"order": "parallel spins", "energy_meV_per_magnetic_atom": 0}, {"order": "spins opposed in none of the Co–Co pairs at 2.38 Å, half at 2.69 Å and all at 4.15 Å", "energy_meV_per_magnetic_atom": 26}, {"order": "spins opposed in none of the Co–Co pairs at 2.38 Å, all at 2.69 Å and all at 4.15 Å", "energy_meV_per_magnetic_atom": 50}, {"order": "spins opposed in all of the Co–Co pairs at 2.38 Å, none at 2.69 Å and none at 4.15 Å", "energy_meV_per_magnetic_atom": 164}]}, "ground_state": {"method": "r²SCAN", "program": "dft", "energy_above_hull_meV_per_atom": 113}, "notes_on_the_results": {"notes": ["By their coarse meshes of k-points, the list's energies can be several meV off.", "Another structure of this formula, one from Alexandria in space group Immm, lies 49 meV per atom below the crystal.", "Spins are parallel out to 2.64 Å, and opposed in all of the Co–Co pairs at 4.15 Å and in all at 4.26 Å. The spins form alternating (001) layers, 3.9 Å apart.", "This is the lowest state found from 17 collinear starts. The list's distances and energies, per Co, are from rougher runs with fewer k-points, on the structure relaxed from parallel spins. With the two compared states relaxed and with the full k-points, this state lies 11.2 meV per Co below parallel spins. The list leaves out further states, from +61 up."]}}